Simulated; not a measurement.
{"formula": "Na3LiHf2Se6", "space_group": "C2/m", "property": "band gap", "method": {"name": "HSE06, without phonons or spin–orbit coupling, but for the values that name the coupling", "program": "dft", "known_error": "In our tests on 150 semiconductors to which it gave 1 to 4 eV, HSE06 missed the measured gap by 0.3 eV on average, and was up to about 1 eV too narrow in ionic ones."}, "notes": ["The change that spin–orbit coupling makes to the gap is from HSE06 made self-consistent with it.", "In our tests on 16 gaps under 4 eV, HSE06 with the coupling was 0.2 eV narrower than measured on average, and it can be 1 eV narrower in an ionic crystal.", "Coordinates of k are in the reciprocal axes of the conventional cell."], "structure": {"cell": {"a": 6.805, "b": 11.792, "c": 7.219, "beta": 108.37}, "sites": [["Na", "2a", 0, 0, 0], ["Na", "4g", 0, 0.3387, 0], ["Li", "2d", 0, 0.5, 0.5], ["Hf", "4h", 0, 0.1677, 0.5], ["Se", "4i", 0.225, 0, 0.7192], ["Se", "8j", 0.2481, 0.3257, 0.7202]], "relaxed_in": "r²SCAN", "starting_structure": "a calculated one from the Alexandria database"}, "values": {"band_gap_eV": 2.25, "gap_type": "indirect", "valence_top_at": "Γ", "conduction_bottom_at": "zone-boundary point k = (0, 1, 0)", "least_direct_gap_eV": 2.45, "least_direct_gap_at": "zone-boundary point k = (0, 1, 0)", "band_gap_with_spin_orbit_eV": 2.07, "least_direct_gap_with_spin_orbit_eV": 2.42}, "ground_state": {"method": "r²SCAN", "program": "dft", "energy_above_hull_meV_per_atom": 0, "band_gap_eV": 1.83, "band_gap_with_spin_orbit_eV": 1.67, "magnetic_order": "none"}, "run_times": {"this_property": ["HSE06 single point with band energies, 2 runs (12 atoms): 9 s (18 k-points, bands at 1 k-point) and 24 s (36 k-points, bands at 3 k-points) on 16 vCPUs (AMD EPYC).", "HSE06+SOC single point with band energies (12 atoms, 18 k-points, bands at 1 k-point): 52 s on 32 vCPUs (Intel Xeon).", "Together these used 37 vCPU-minutes."]}}